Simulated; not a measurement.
{"formula": "Ba2ZnN2", "space_group": "I4/mmm", "property": "Seebeck coefficient against doping and temperature", "of": {"carriers": "electrons"}, "method": {"name": "Boltzmann equation at a constant relaxation time, on r²SCAN's bands with spin–orbit coupling", "program": "The DFT code and BoltzTraP2 26.3.1", "known_error": "In our tests on 18 doped crystals with gaps under 1 eV in r²SCAN, it missed 76 measured coefficients by 24 μV/K in the median, and nine in ten by under 100."}, "notes": ["BoltzTraP2 interpolated the bands from 259 k-points that symmetry leaves distinct, and misses further points near the edges by about 1 meV.", "Each mass is that of one parabolic band with as many electrons and the same conductivity or Seebeck coefficient. Those are of the electrons alone, and count the undoped crystal's own among them.", "The values without an axis are for grains of all orientations side by side.", "While one sign of carrier conducts, the coefficient depends on how the relaxation time changes with energy, and not on its length. The second set of values has scattering in proportion to the density of states, which in doped crystals missed measurements by more, nearly always falling short, and sometimes had the wrong sign.", "The highest power factor is sought among the dopings of 10¹⁷ to 10²¹ per cm³ that give the coefficient the carriers' own sign, and leave the Fermi level within 0.5 eV of the gap.", "Doping only moves the Fermi level in the static crystal's bands, which is crude at 10²¹ per cm³. Phonon drag and polarons are left out, and whether the crystal can be so doped or so heated isn't calculated."], "caution": "Some of these results are doubtful; see the notes after them.", "structure": {"cell": {"a": 4.175, "c": 12.904}, "sites": [["Ba", "4e", 0, 0, 0.3444], ["Zn", "2a", 0, 0, 0], ["N", "4e", 0, 0, 0.1409]], "relaxed_in": "r²SCAN", "starting_structure": "a measured one from the Crystallography Open Database"}, "values": {"net_doping_per_cm3": [1e+18, 1e+19, 1e+20, 1e+21], "seebeck_coefficient_microvolt_per_K": {"300 K": [-537, -340, -155, -40], "600 K": [-580, -424, -231, -74], "900 K": [-181, -386, -276, -102]}, "seebeck_coefficient_with_scattering_by_density_of_states_microvolt_per_K": {"300 K": [-495, -300, -126, -29], "600 K": [-559, -386, -197, -54], "900 K": [-359, -398, -240, -72]}, "seebeck_coefficient_by_axis_microvolt_per_K": {"a": {"300 K": [-542, -345, -159, -39], "600 K": [-538, -427, -234, -73], "900 K": [51, -307, -277, -102]}, "c": {"300 K": [-535, -338, -153, -41], "600 K": [-609, -421, -228, -75], "900 K": [-467, -448, -275, -102]}}, "conductivity_over_relaxation_time_1e18_per_ohm_m_s": {"300 K": [0.04, 0.4, 4.0, 42], "600 K": [0.044, 0.41, 4.1, 43], "900 K": [0.27, 0.5, 4.2, 42]}, "conductivity_over_relaxation_time_by_axis_1e18_per_ohm_m_s": {"a": {"300 K": [0.023, 0.23, 2.4, 26], "600 K": [0.027, 0.24, 2.5, 26], "900 K": [0.22, 0.33, 2.5, 26]}, "c": {"300 K": [0.074, 0.74, 7.4, 74], "600 K": [0.077, 0.74, 7.4, 75], "900 K": [0.36, 0.85, 7.4, 74]}}, "undoped_seebeck_coefficient_microvolt_per_K": {"600 K": -151, "900 K": -126}, "undoped_seebeck_coefficient_with_scattering_by_density_of_states_microvolt_per_K": {"600 K": -330, "900 K": -336}, "undoped_seebeck_coefficient_by_axis_microvolt_per_K": {"a": {"600 K": 171, "900 K": 117}, "c": {"600 K": -603, "900 K": -459}}, "undoped_conductivity_over_relaxation_time_1e18_per_ohm_m_s": {"600 K": 0.014, "900 K": 0.25}, "undoped_conductivity_over_relaxation_time_by_axis_1e18_per_ohm_m_s": {"a": {"600 K": 0.012, "900 K": 0.22}, "c": {"600 K": 0.017, "900 K": 0.32}}, "undoped_carriers_of_each_sign_per_cm3": {"600 K": 2.1e+17, "900 K": 4e+18}, "fermi_level_above_the_conduction_band_bottom_eV": {"300 K": [-0.1, -0.04, 0.04, 0.27], "600 K": [-0.24, -0.12, 0.01, 0.27], "900 K": [-0.3, -0.22, -0.04, 0.26]}, "conductivity_mass_in_electron_masses": {"300 K": [0.71, 0.71, 0.7, 0.66], "600 K": [0.69, 0.69, 0.68, 0.66], "900 K": [0.68, 0.68, 0.68, 0.67]}, "seebeck_mass_in_electron_masses": {"300 K": [1.4, 1.4, 1.4, 1.3], "600 K": [1.4, 1.4, 1.3, 1.3], "900 K": [1.3, 1.3, 1.3, 1.2]}, "highest_power_factor_over_relaxation_time_1e10_W_per_m_K2_s": {"300 K": 9.9, "600 K": 27, "900 K": 47}, "doping_at_that_power_factor_per_cm3": {"300 K": 1e+20, "600 K": 4e+20, "900 K": 5e+20}, "seebeck_coefficient_at_that_power_factor_microvolt_per_K": {"300 K": -136, "600 K": -135, "900 K": -144}, "gap_of_these_bands_eV": 0.67}, "ground_state": {"method": "r²SCAN", "program": "dft", "energy_above_hull_meV_per_atom": 0, "magnetic_order": "none"}, "notes_on_the_results": {"notes": ["The undoped crystal's own electrons and holes change the coefficient by 10 μV/K or more up to 10¹⁸ per cm³ at 600 K and up to 10¹⁹ at 900 K, and the second set's often at heavier doping and lower temperature too. Those values hang on the gap, and on giving electrons and holes the same relaxation time. r²SCAN usually makes a gap too narrow. HSE06 gives these bands a gap of 1.21 eV.", "The bands have a gap of 0.67 eV, against a gap of 0.72 eV without spin–orbit coupling.", "Within 0.3 eV of their bottom, the conduction bands have minima at the zone-boundary point k = (0.5, 0.5, 0) (2 valleys). Here k is in the reciprocal axes of the conventional cell. Valleys with a barrier of under 15 meV between them count as one.", "The undoped values hang on the gap, and the coefficient above all on the assumption that electrons and holes have the same relaxation time. At 300 K the gap is too wide for the sums to give them.", "The remaining notes are on the crystal's structure and ground state.", "At its size, the gap in r²SCAN is typically 20 to 40% too narrow, by our tests, and can be under half the real one."]}, "run_times": {"this_property": ["r²SCAN+SOC single point with band energies (5 atoms, 147 k-points, bands at 48 k-points): 15 s on 4 vCPUs (AMD EPYC).", "r²SCAN+SOC single point with band energies, 2 runs (5 atoms, 147 k-points): 9 s (bands at 90 k-points) and 12 s (bands at 153 k-points) on 16 vCPUs (AMD EPYC).", "BoltzTraP2, band interpolation and Boltzmann transport (5 atoms, 6 bands, 259 irreducible k-points): 4 s on 4 vCPUs (AMD EPYC).", "BoltzTraP2, band interpolation and search for valleys (5 atoms, 6 bands, 259 irreducible k-points): 3 s on 4 vCPUs (AMD EPYC).", "Together these used 7.1 vCPU-minutes."]}}